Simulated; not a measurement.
{"formula": "Na5Al3F14", "space_group": "P4/mnc", "property": "relaxed structure and ground state", "method": {"name": "r²SCAN", "program": "dft", "in_general": "The crystal is relaxed with density functional theory in a plane-wave PAW code, using r²SCAN, a meta-GGA functional, with spin. DFT starts from a learned potential's guess (PET-MAD or PET-OMat) where that lies near the starting structure, and from the starting structure too where the guess goes far. A few collinear magnetic orders are tried wherever a moment survives, and the relaxation keeps the starting symmetry unless such an order lowers it. All this is at 0 K, for perfectly ordered crystals, without zero-point energy, spin–orbit coupling, a Hubbard U or long-range dispersion forces."}, "structure": {"cell": {"a": 6.952, "c": 10.375}, "sites": [["Na", "2a", 0, 0, 0], ["Na", "8g", 0.2199, 0.7199, 0.25], ["Al", "2b", 0, 0, 0.5], ["Al", "4c", 0, 0.5, 0], ["F", "4e", 0, 0, 0.3272], ["F", "8h", 0.2522, 0.5735, 0], ["F", "16i", 0.0413, 0.3197, 0.1207]], "relaxed_in": "r²SCAN", "starting_structure": "a measured one from the Crystallography Open Database", "before_relaxation": {"space_group": "P4/mnc", "cell": {"a": 7.014, "c": 10.402}, "sites": [["Na", "2a", 0, 0, 0], ["Na", "8g", 0.2232, 0.7232, 0.25], ["Al", "2b", 0, 0, 0.5], ["Al", "4c", 0, 0.5, 0], ["F", "4e", 0, 0, 0.3289], ["F", "8h", 0.2523, 0.5642, 0], ["F", "16i", 0.0364, 0.3206, 0.1198]]}}, "values": {"volume_Å3_per_atom": 11.4, "density_g_per_cm3": 3.06, "formation_energy_eV_per_atom": -3.52, "cohesive_energy_eV_per_atom": 4.81, "band_gap_eV": 7.8, "least_direct_gap_eV": 7.83, "magnetic_order": "none"}, "measured": ["Measured at an unlisted temperature: a = 7.014 Å and c = 10.402 Å (Jacoboni et al., Journal of Solid State Chemistry, 1981; COD 9012139). The relaxed volume is 2.0% smaller. In the measured cell, the relaxed fractional coordinates put every atom within 0.07 Å of its measured place."], "notes_on_the_results": {"notes": ["Relaxed Na₅Al₃F₁₄: space group P4/mnc, 44 atoms in the primitive cell, 11.40 Å³ per atom, 3.06 g/cm³", "Neighbours: Na1 has 8 F at 2.57 Å [distorted NaF₈ cube]. Na2 has 8 F (4 at 2.24 to 2.27 and 4 at 2.60 to 2.80 Å) [2 more F at 3.33 Å]. Al1 and Al2 have 6 F at 1.79 to 1.83 Å [AlF₆ octahedron]. F1 has 1 Al at 1.79 Å and 4 Na at 2.60 Å. F2 has 2 Al at 1.80 and 1.83 Å (147° apart) and 2 Na at 2.80 Å. F3 has 1 Al at 1.80 Å and 3 Na (1 at 2.24, 1 at 2.27 and 1 at 2.57 Å). The shortest Na–Al distance is 3.38 Å, Al–Al 3.48 Å and Na–Na 3.50 Å.", "Formation energy: −3.520 eV per atom, from bcc Na (space group Im-3m), fcc Al (space group Fm-3m) and F₂ molecules.", "Cohesive energy: 4.81 eV per atom, from free atoms. The elements' own are Na 1.08, Al 3.59, F 0.88.", "Magnetism: no moments survive from a start with parallel spins.", "Band gap (r²SCAN): 7.80 eV, indirect, from M to Γ. The least direct gap is 7.83 eV, at Γ."]}, "run_times": {"this_calculation": ["The learned potential PET-MAD, first guess at the structure, which DFT may not use (44 atoms): 10 s on 4 vCPUs (Intel Xeon).", "r²SCAN single point, 2 runs (44 atoms): 40 s (72 k-points) and 46 s (36 k-points, spin-polarised) on 16 vCPUs (Intel Xeon).", "r²SCAN relaxation (44 atoms, 36 k-points, 4 steps): 16 s on 16 vCPUs (Intel Xeon).", "r²SCAN single point with band energies, 2 runs (44 atoms, 36 k-points): 15 s (bands at 15 k-points) and 25 s (bands at 34 k-points) on 16 vCPUs.", "Together these used 39 vCPU-minutes."]}}